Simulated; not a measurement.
{"formula": "CaLa2ZrAs4", "space_group": "P2/m", "property": "plasma frequency and Fermi velocity", "method": {"name": "r²SCAN+rVV10", "program": "The DFT code and BoltzTraP2 26.3.1", "known_error": "In our tests on 28 metals, its plasma frequencies missed the measured ones by 13% in the median and were mostly too high, most of all in the magnets Fe and FeSn, at 1.7 and 2.6 times the measured."}, "notes": ["BoltzTraP2 interpolated the bands from 5590 irreducible k-points. The sums over the Fermi surface are at 300 K, without spin–orbit coupling. The plasma frequency is Drude's, unscreened. All electrons are taken to have one mean free path λ, which isn't calculated. Correlations that make electrons heavier are left out."], "structure": {"cell": {"a": 7.186, "b": 4.182, "c": 7.292, "beta": 109.22}, "sites": [["Ca", "1a", 0, 0, 0], ["La", "1e", 0.5, 0.5, 0], ["La", "1g", 0.5, 0, 0.5], ["Zr", "1f", 0, 0.5, 0.5], ["As", "2m", 0.2257, 0, 0.7315], ["As", "2n", 0.2325, 0.5, 0.2591]], "relaxed_in": "r²SCAN+rVV10", "starting_structure": "a calculated one from the Alexandria database"}, "values": {"plasma_frequency_eV": 1.55, "rms_fermi_velocity_1e5_m_per_s": 4.35, "resistivity_times_mean_free_path_1e-16_ohm_m2": 93.7, "lowest_plasma_frequency_eV": 1.47, "highest_plasma_frequency_eV": 1.58, "resistivity_times_mean_free_path_along_best_axis_1e-16_ohm_m2": 90.3, "resistivity_times_mean_free_path_along_worst_axis_1e-16_ohm_m2": 101}, "ground_state": {"method": "r²SCAN+rVV10", "program": "dft", "energy_above_hull_meV_per_atom": 65, "magnetic_order": "none"}, "notes_on_the_results": {"notes": ["The plasma frequency is 1.47 eV at 11° from c and 1.58 across that direction, with a root mean square of 1.55. On their own k-mesh, these sums have 0.13 states per eV and atom at the Fermi level.", "The resistivity times λ is 90.3 × 10⁻¹⁶ Ω m² at 7° from the normal to the bc plane, 90.9 along b and 101 at 7° from c, with a harmonic mean of 93.7."]}, "run_times": {"this_property": ["r²SCAN+rVV10 single point with band energies, 11 runs (8 atoms, 240 k-points): from 12 s (bands at 104 k-points) to 47 s (bands at 2,057 k-points) on 16 vCPUs, summing to 4.5 min.", "BoltzTraP2, band interpolation and Boltzmann transport, 4 runs (8 atoms, 5 bands): from 3 s (104 irreducible k-points) to 21 s (2,057 irreducible k-points) on 4 vCPUs (AMD EPYC), summing to 33 s.", "BoltzTraP2, band interpolation and Boltzmann transport (8 atoms, 5 bands, 5,590 irreducible k-points): 77 s on 32 vCPUs (AMD EPYC).", "Together these used 1.9 vCPU-hours."]}}